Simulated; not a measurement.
{"formula": "C3H2N2O3", "space_group": "P2_1/c", "property": "refractive index and optical absorption", "method": {"name": "r²SCAN+rVV10 by independent particles, moved to HSE06's gap, without excitons, local fields, phonons or spin–orbit coupling", "program": "dft", "known_error": "In our tests on three crystals of molecules or rare-gas atoms the refractive index was 6 to 9% too high, partly because their relaxed cells are denser than the measured ones."}, "notes": ["Local fields, which are strong in a molecule or a molecular ion, would lower the index most along its bonds, and can halve the birefringence, though they hardly changed a carbonate's.", "The onsets rest on HSE06's gap, which is too narrow in such crystals, and leave out excitons, which lower a real edge and so take back much of that error, or reverse it. In our two tests, that gap lay 0.3 and 0.4 eV above the measured edge of absorption.", "Coordinates of k are in the reciprocal axes of the conventional cell.", "The remaining notes are on the crystal's structure and ground state.", "In a crystal of molecules, the gap in r²SCAN+rVV10 was typically 35 to 45% narrower than by G₀W₀ in our tests."], "values": {"refractive_index_at_long_wavelengths": 1.68, "electronic_permittivity": 2.81, "refractive_index_at_589_nm": 1.71, "refractive_index_at_589_nm_by_polarisation": {"along b": 1.62, "nearly perpendicular to the ab plane": 1.65, "at 4° from a": 1.84}, "birefringence_at_long_wavelengths": 0.203, "birefringence_at_589_nm": 0.222, "abbe_number": 30, "onset_of_direct_absorption_at_1_per_μm_eV": 4.59, "onset_above_band_gap_eV": 0.27, "onset_of_direct_absorption_at_10_per_μm_eV": 5.39, "direct_absorption_at_589_nm_per_μm": 0, "efficiency_of_an_ideal_solar_cell_0.5_μm_thick_by_direct_absorption_percent": 0.0}, "structure": {"cell": {"a": 4.843, "b": 8.138, "c": 11.535, "beta": 112.84}, "sites": [["C", "4e", 0.028, 0.225, 0.2163], ["C", "4e", 0.1762, 0.2091, 0.3606], ["C", "4e", 0.4672, 0.1349, 0.7901], ["H", "4e", 0.1873, 0.1464, 0.595], ["H", "4e", 0.4117, 0.6884, 0.5149], ["O", "4e", 0.0762, 0.1344, 0.4267], ["O", "4e", 0.2082, 0.6637, 0.3513], ["O", "4e", 0.3242, 0.553, 0.7087], ["N", "4e", 0.2177, 0.1797, 0.6851], ["N", "4e", 0.4347, 0.2043, 0.8944]], "relaxed_in": "r²SCAN+rVV10", "starting_structure": "a calculated one from the Materials Cloud three-dimensional crystals database, as copied in the data set Massive Atomic Diversity"}, "ground_state": {"method": "r²SCAN+rVV10", "program": "dft", "energy_above_hull_meV_per_atom": 99, "magnetic_order": "none"}, "notes_on_the_results": {"notes": ["Every transition is moved up by 1.26 eV, which makes the least direct gap 4.52 eV, as in HSE06. The band gap in HSE06 is 4.32 eV, and without phonons nothing is absorbed between the two.", "The transition across r²SCAN+rVV10's least direct gap, at the zone-boundary point k = (0.5, 0, 0), is forbidden or nearly so: its Kane energy 2|p|²/m is under 0.01 eV. The first transition at that point whose mean Kane energy is 1 eV or more lies 1.17 eV higher.", "The polarisations' onsets lie close together: their spread, from where one reaches 1 per μm to where all do, is 0.07 eV.", "Up to 12 eV, the mean ε₂, smoothed by 0.1 eV, has peaks of 6.6 at 5.8 eV and 2.6 at 9.5 eV."]}, "run_times": {"this_property": ["HSE06 single point with band energies (40 atoms, 16 k-points, bands at 5 k-points): 26 s on 16 vCPUs (AMD EPYC).", "r²SCAN+rVV10 single point with independent-particle optics (40 atoms, 54 k-points, 184 bands, k·p interpolation between the k-points): 27 s on 16 vCPUs (AMD EPYC).", "r²SCAN+rVV10 single point with independent-particle optics (40 atoms, 54 k-points, 1 k-point for the optics, 57 empty bands): 21 s on 16 vCPUs (AMD EPYC).", "Together these used 20 vCPU-minutes."]}}